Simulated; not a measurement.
{"formula": "Cs3Eu4Cl12", "space_group": "Im-3", "property": "plasma frequency and Fermi velocity", "method": {"name": "r²SCAN+rVV10", "program": "The DFT code and BoltzTraP2 26.3.1", "known_error": "In our tests on 28 metals, its plasma frequencies missed the measured ones by 13% in the median and were mostly too high, most of all in the magnets Fe and FeSn, at 1.7 and 2.6 times the measured."}, "notes": ["BoltzTraP2 interpolated the bands from 148 irreducible k-points. The sums over the Fermi surface are at 300 K, without spin–orbit coupling. The plasma frequency is Drude's, unscreened. All electrons are taken to have one mean free path λ, which isn't calculated. Correlations that make electrons heavier are left out.", "These are the figures of the magnetic order that is given, and can change much with that order.", "The remaining notes are on the crystal's structure and ground state.", "r²SCAN puts Eu's filled 4f levels too high, which narrows the gap of a compound of divalent Eu or closes it, and its volume can be 5% too small.", "Going by its formulas, the lowest mixture of competing phases holds more trivalent Eu than the crystal does. r²SCAN binds that ion too weakly, and so puts the crystal too low against that mixture, by up to about 30 meV per atom.", "Without a U, r²SCAN+rVV10 can turn an insulating oxide or halide with moments into a metal."], "caution": "The crystal's structure or ground state is in some doubt; see the notes after the results.", "values": {"plasma_frequency_eV": 0.24, "rms_fermi_velocity_1e5_m_per_s": 0.24, "resistivity_times_mean_free_path_1e-16_ohm_m2": 217, "spin_polarisation_of_current_percent": 100}, "structure": {"cell": {"a": 11.059}, "sites": [["Cs", "6b", 0, 0.5, 0.5], ["Eu", "8c", 0.25, 0.25, 0.25], ["Cl", "24g", 0, 0.2378, 0.2804]], "relaxed_in": "r²SCAN+rVV10", "starting_structure": "a guess, made by putting other elements into another crystal's structure, and relaxing or resizing it with learned potentials"}, "ground_state": {"method": "r²SCAN+rVV10", "program": "dft", "energy_above_hull_meV_per_atom": 9, "magnetic_order": "ferromagnetic", "kind_of_order_is_decided_in_this_method": false}, "notes_on_the_results": {"notes": ["The mean plasma frequency is 0.24 eV for the majority spin and 0.00 eV for the minority spin, which add in squares. In these sums the two spins have 1.33 and 0.00 states per eV and atom. With one relaxation time, the current's spin polarisation is 100%, in favour of the majority spin.", "The remaining notes are on the crystal's structure and ground state.", "The magnetic order is undecided, since the lowest states are too close to rank with confidence.", "r²SCAN+rVV10 can choose the wrong magnetic order in a metal."]}, "run_times": {"this_property": ["r²SCAN+rVV10 single point with band energies, 7 runs (19 atoms, 6×6×6 k-mesh, spin-polarised): from 49 s (bands at 24 k-points) to 3.1 min (bands at 320 k-points) on 16 vCPUs (Intel Xeon), summing to 14 min.", "BoltzTraP2, band interpolation and Boltzmann transport, 4 runs (19 atoms, 24 bands): from 3 s (11 irreducible k-points) to 5 s (148 irreducible k-points) on 4 vCPUs (AMD EPYC), summing to 16 s.", "Together these used 3.7 vCPU-hours."]}}